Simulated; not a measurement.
{"series": "Se on C's site in different crystals", "what_changes": "the host, in order of its band gap", "about": "These values are gathered from the members' own records, and the series may have further members that aren't given here. A pair of members is compared in the methods that have both. The methods disagree on it if two put it in opposite orders, each by more than any stated margin, and it's otherwise too close to tell if one is within that margin. Signs are counted likewise. A percentage is null where the mean size is within the margin. Agreement between methods doesn't show that they're right.", "quantities": [{"quantity": "the donor level, at which it stops being positive, in eV below the conduction-band bottom", "methods_and_checks": ["Each member is one guest atom in a supercell at one k-point, corrected for the cell's size, and usually by a larger cell in r²SCAN, which in narrow gaps has four. With VASP its structures were searched for in PBEsol and relaxed in r²SCAN, with rVV10 where that is named. The hybrids HSE06 and DD-RSH-CAM, in our DFT code, start mainly from those and from each other's, and r²SCAN's levels are set against HSE06's band edges, so the three aren't independent. Spin–orbit coupling is left out. Where an element has several sites, members may be on different ones. A value that isn't settled is left out, and the members' own records have further doubts. On 104 measured levels r²SCAN was 14% of the gap off on average, which passed our mark. It missed on 3d metals on a site and in Ge. On 105 measured levels HSE06 was 13% of the gap off on average, which passed our mark. It missed on 3d metals on a site, on interstitials and in Ge. On 98 measured levels DD-RSH-CAM was 16% of the gap off on average, which passed our mark. It missed on 3d metals on a site, on interstitials, in Ge, on single acceptors, on interstitial hydrogen and on 3d metals. The tests of the method as it's run here weren't blind: the calculation, and our rules for which values count, were refined after results on those cases had been seen, though nothing was fitted to them. In earlier blind tests against measurement, all three passed our mark on hydrogen and missed it on single donors, and r²SCAN passed it on 3d metals and missed it on single acceptors. A level in the gap is never negative, so the tally of signs says nothing here."], "members": [{"member": "SiC (F-43m)", "note": "A spread carrier makes it less sure in HSE06. It isn't settled in r²SCAN and DD-RSH-CAM.", "HSE06": 0.04}, {"member": "B4C (Cm)", "note": "It is (+2/0) in each method.", "r²SCAN": 1.74, "HSE06": 1.82, "DD-RSH-CAM": 1.93}, {"member": "C (Fd-3m)", "r²SCAN": 1.38, "HSE06": 1.43, "DD-RSH-CAM": 1.51}], "agreement": {"margin": 0.05, "all methods": {"on_each_member's_sign": {"agree": 2, "disagree": 0}, "on_each_pair's_order": {"agree": 1, "disagree": 0}}, "r²SCAN against HSE06": {"on_each_member's_sign": {"agree": 2, "disagree": 0}, "on_each_pair's_order": {"agree": 1, "disagree": 0}, "mean_difference": -0.065, "mean_absolute_difference_as_percent_of_the_mean_size": 4.0, "mean_absolute_difference_in_changes_between_members_as_percent_of_their_mean_size": 7.7}, "DD-RSH-CAM against HSE06": {"on_each_member's_sign": {"agree": 2, "disagree": 0}, "on_each_pair's_order": {"agree": 1, "disagree": 0}, "mean_difference": 0.095, "mean_absolute_difference_as_percent_of_the_mean_size": 5.8, "mean_absolute_difference_in_changes_between_members_as_percent_of_their_mean_size": 7.7}}}, {"quantity": "the acceptor level, at which it turns negative, in eV above the valence-band top", "methods_and_checks": ["Each member is one guest atom in a supercell at one k-point, corrected for the cell's size, and usually by a larger cell in r²SCAN, which in narrow gaps has four. With VASP its structures were searched for in PBEsol and relaxed in r²SCAN, with rVV10 where that is named. The hybrids HSE06 and DD-RSH-CAM, in our DFT code, start mainly from those and from each other's, and r²SCAN's levels are set against HSE06's band edges, so the three aren't independent. Spin–orbit coupling is left out. Where an element has several sites, members may be on different ones. A value that isn't settled is left out, and the members' own records have further doubts. On 104 measured levels r²SCAN was 14% of the gap off on average, which passed our mark. It missed on 3d metals on a site and in Ge. On 105 measured levels HSE06 was 13% of the gap off on average, which passed our mark. It missed on 3d metals on a site, on interstitials and in Ge. On 98 measured levels DD-RSH-CAM was 16% of the gap off on average, which passed our mark. It missed on 3d metals on a site, on interstitials, in Ge, on single acceptors, on interstitial hydrogen and on 3d metals. The tests of the method as it's run here weren't blind: the calculation, and our rules for which values count, were refined after results on those cases had been seen, though nothing was fitted to them. In earlier blind tests against measurement, all three passed our mark on hydrogen and missed it on single donors, and r²SCAN passed it on 3d metals and missed it on single acceptors. A level in the gap is never negative, so the tally of signs says nothing here."], "members": [{"member": "SiC (F-43m)", "note": "None is counted, though there may be one, in r²SCAN and HSE06. It isn't settled in DD-RSH-CAM."}, {"member": "B4C (Cm)", "note": "It is (0/−2) in each method.", "r²SCAN": 3.27, "HSE06": 3.19, "DD-RSH-CAM": 3.29}, {"member": "C (Fd-3m)", "r²SCAN": 4.99, "HSE06": 5.14, "DD-RSH-CAM": 5.26}], "agreement": {"margin": 0.05, "all methods": {"on_each_member's_sign": {"agree": 2, "disagree": 0}, "on_each_pair's_order": {"agree": 1, "disagree": 0}}, "HSE06 against r²SCAN": {"on_each_member's_sign": {"agree": 2, "disagree": 0}, "on_each_pair's_order": {"agree": 1, "disagree": 0}, "mean_difference": 0.035, "mean_absolute_difference_as_percent_of_the_mean_size": 2.8, "mean_absolute_difference_in_changes_between_members_as_percent_of_their_mean_size": 13.4}, "DD-RSH-CAM against r²SCAN": {"on_each_member's_sign": {"agree": 2, "disagree": 0}, "on_each_pair's_order": {"agree": 1, "disagree": 0}, "mean_difference": 0.145, "mean_absolute_difference_as_percent_of_the_mean_size": 3.5, "mean_absolute_difference_in_changes_between_members_as_percent_of_their_mean_size": 14.5}}}, {"quantity": "formation energy from the elements at 0 K, with the Fermi level in mid-gap, in eV", "methods_and_checks": ["The guest comes from its element at 0 K, and any atom that it replaces returns to its own, so no compound limits their chemical potentials. The Fermi level is in the middle of HSE06's gap, and each method has its own lowest charge there. The elements have r²SCAN's structures and magnetic orders in each method, but for weak moments and moves worth under 0.05 eV, and any change that r²SCAN found in a larger supercell is added in each. Unless it's noted otherwise, the r²SCAN and rev-vdW-DF2 values are VASP's, shifted by our DFT code's difference from it on single points in r²SCAN. The HSE06 value comes from the same code and supercells as its levels, with no dispersion forces. The rev-vdW-DF2 value comes from single points in VASP on r²SCAN's structures and spins, at each charge within 0.5 eV of the lowest in r²SCAN. HSE06's and rev-vdW-DF2's formation energies haven't been checked against measurements."], "members": [{"member": "SiC (F-43m)", "r²SCAN": 2.43, "HSE06": 2.37, "rev-vdW-DF2": 2.63}, {"member": "SiC (P6_3mc)", "r²SCAN": 3.46, "HSE06": 3.4, "rev-vdW-DF2": 3.65}, {"member": "B4C (Cm)", "note": "The charge in mid-gap is +2 in r²SCAN, +2 in HSE06, 0 in rev-vdW-DF2.", "r²SCAN": 5.67, "HSE06": 5.66, "rev-vdW-DF2": 5.76}, {"member": "C (Fd-3m)", "note": "The charge in mid-gap is +2 in r²SCAN, +2 in HSE06, +1 in rev-vdW-DF2.", "r²SCAN": 13.22, "HSE06": 13.08, "rev-vdW-DF2": 13.44}], "agreement": {"margin": 0.1, "all methods": {"on_each_member's_sign": {"agree": 4, "disagree": 0}, "on_each_pair's_order": {"agree": 6, "disagree": 0}}, "HSE06 against r²SCAN": {"on_each_member's_sign": {"agree": 4, "disagree": 0}, "on_each_pair's_order": {"agree": 6, "disagree": 0}, "mean_difference": -0.0675, "mean_absolute_difference_as_percent_of_the_mean_size": 1.1, "mean_absolute_difference_in_changes_between_members_as_percent_of_their_mean_size": 1.1}, "rev-vdW-DF2 against r²SCAN": {"on_each_member's_sign": {"agree": 4, "disagree": 0}, "on_each_pair's_order": {"agree": 6, "disagree": 0}, "mean_difference": 0.175, "mean_absolute_difference_as_percent_of_the_mean_size": 2.8, "mean_absolute_difference_in_changes_between_members_as_percent_of_their_mean_size": 1.2}}}]}